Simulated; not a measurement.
{"title": "A matched pair for the selective deposition of Al₂O₃: AlEt₃, with aniline as the inhibitor, on Cu(111) and on SiOCH", "precursor": "AlEt₃ [triethylaluminium]", "inhibitor": "aniline", "co-reactant": "H₂O [water]", "series": ["Selective deposition: each precursor, after aniline, on two surfaces. The first is bare Cu(111), and the second is methylated amorphous SiO₂ (a model of SiOCH), with 2.8 Si–CH₃ and 1.4 OH per nm²"], "method": "Plane-wave PAW DFT, on periodic slabs. Learned potentials quenched any glass and proposed the poses and paths, and r²SCAN+rVV10 refined the lowest, so it gives the structures, bond lengths and charges. The other functionals' energies are single points on those structures, with hybrids only where the slab has a gap. A lower pose or path may exist, and only a few sorts of first reaction were searched. On a layer those were up to three sorts at what is left of the surface, and one attack on the inhibitor.", "known_errors": "Such calculations failed our test of whether they predict a measured selectivity. A kinetic rule, which we fixed beforehand, turned their energies into a call of growth on one surface, on the other, or with no selectivity. It was right for 22 of 50 published cases (44%), where always saying “no selectivity” is right for 25. Of the 25 selective cases it got 6 and had 3 backwards, and it called 9 of the other 25 selective. Where all the functionals agreed it was right for 19 of 38. On 24 further cases it got 11, as does that same guess. This tests the slabs, the energies and that rule together, and says nothing of any one energy's accuracy. The simpler comparisons of rates that are given here weren't tested themselves, and neither they nor the methods' agreement should be read as a forecast of whether or where a film grows. Each surface is one small, ideal patch, which is taken to stay as it is. A rate is that of the most reactive site that was found, however scarce, so a face with few such sites can seem as reactive as one with many. Steps, grain boundaries, dirt, later reactions, the precursor's decomposition in the gas and the growth of nuclei are left out, so a ratio of first steps' rates isn't a film's selectivity. This method's transition states missed our check against measurements: r²SCAN+rVV10 put 18 of 19, mostly of small molecules on silicon and metals, lower against the gas than experiments do, and was off by 0.38 eV on average (76% of their mean size, or 3.7 decades in a rate at 250 °C), and rev-vdW-DF2 by 0.30 eV (59%). A second check judged r²SCAN+rVV10's mean errors by pass marks that we fixed beforehand. Its measurements are mostly of small molecules, and its desorptions mostly of weakly bound ones, near 200 K. The 55 free-energy barriers to desorption from metals were 22% off, mostly too high, which passes, but is no better than guessing one value for all (rev-vdW-DF2 was 30% off, mostly too low, and misses). Without Au and Ag r²SCAN+rVV10's error is 32%, which would miss. The 31 on bare oxides and graphite were 18% off, which passes (rev-vdW-DF2 was 29% off, and misses). The 20 prefactors of desorption were 1.5 decades off, mostly too high, which only just passes, but is no better than guessing one value for all. The 16 free-energy barriers to a first reaction on metals were 26% off, mostly too low, which misses (rev-vdW-DF2 was 26% off, mostly too low, and misses). The 14 free-energy barriers to a layer's decomposition on metals were 51% off, mostly too high, which misses, and is no better than guessing one value for all (rev-vdW-DF2 was 50% off, and misses). The worst was four times too high, in a perfect layer that left its fragments no free site, and 3 more layers gave no value. The 10 chances that a precursor reacts at a collision were 4.2 decades off, too high in 8, which misses, and is no better than guessing one value for all (rev-vdW-DF2 was 4.0 decades off, too high in 8, and misses). About half of those references are our estimates from the dose that saturates a face, whereas the calculation is for its best site. The 12 chances that H₂ or CH₄ reacts at a collision with a metal were 1.6 decades off, too high in 12, which passes (rev-vdW-DF2 was 1.0 decades off, too high in 10, and passes). The 43 full layers' densities were 27% off, which misses. On metals the outcome was right for 42 of 43 molecules that react on heating, and 18 of 27 that leave whole, which misses. Another 5 of its slowest cases hadn't ended. No rate was checked for a precursor of Mo, Ru or Hf, on a native oxide, or for any precursor on a layer. The SiOCH slab may not be in its lowest form. ", "definitions": "Energies are electronic ones, in eV, with no zero-point term. A binding energy, a top and a reaction energy count from the surface and the molecule apart, and are negative where they lie lower. A reaction's top is its highest saddle, or what stands in for one, and its products may lie higher still. Its barrier is that top above the whole molecule's bound state, as it's given. No barrier was searched between that state and the gas or a path's start, so the desorption barrier is taken as the binding's size. A reaction's values are those of the site where its path was followed, and its product may lie lower at another. A table of the fastest reaction's rates takes each method's own fastest at each temperature. But on a layer each reaction's way in from the gas was followed too, and gives the top where it's the harder step. A layer's loss counts from the intact layer, with any co-reactant apart. It's that of one of the better-held molecules, so a weaker one may go sooner, and the last ones later. A method that has no value for it is given r²SCAN+rVV10's in the fates. Those and the uptakes are a freshly dosed layer's, before any co-reactant. A star marks what is bound to the surface, and ·H a molecule or ligand that has taken up a hydrogen.", "rates": {"about": "Rates are by transition-state theory, from each named method's energies on r²SCAN+rVV10's structures, with a value for each temperature. The spread is the range of the methods' logarithms. rev-vdW-DF2 and optB88-vdW are close kin, so their agreement shows little. Gases are ideal, with their translation, rigid rotation, symmetry number and spin. Calculated vibrations are r²SCAN+rVV10's harmonic ones, of the whole molecule and of the surface's light atoms that it engages. A small imaginary one counts as real, and any under 50 cm⁻¹ is raised to that. Estimated vibrations come from a rule of ours, which turns a gas's rigid motions into soft vibrations and is fitted to calculated ones, so their prefactors are only typical ones. On 919 calculated states, most of them outside that fit, it misses the free energy's thermal part by 12% on average (about 13-fold in a rate at 280 °C), and by far more with bulky ligands, so it's shifted to match a like calculated state where there is one. For a bulky precursor that is bonded or reacting on an insulator's layer, that shift instead comes from fits of ours to how tightly its structure is held, made on about 4,000 calculated states. With each face left out in turn, they miss those states' thermal part by 5% on average (about threefold in a rate at 250 °C). They're less sure in the most crowded states, and at a top that is no saddle. On a conductor's layer the same fits are used, and are less sure, since they were made on insulators. They're corrected there by half of their mean miss on the clean face, for that precursor or else for others. Every site is taken to cover 0.2 nm², to match the calculated one, to ignore its neighbours and to trap each molecule that strikes it while it's empty. Desorption follows from that by detailed balance. “At once” marks a constant over kT/h, about 10¹³ s⁻¹, where this theory fails and no spread is given. A reaction's rate is how fast an unreacted site is converted for good, if that were its only reaction. A product can fall back until its by-product leaves, or until a further step uses it up, which is assumed to take a second. Only the time that a site spends unreacted is counted, so a rate can exceed that step's. A layer's group that leaves as a molecule counts as lost only once it's in the gas. An H atom that splits off an arriving molecule on a metal is assumed not to return. The rate includes the wait for a molecule, so it can't exceed the collisions, and methods that all reach that limit may still differ on the barrier. Tunnelling, other conformers and a weakly bound molecule's free gliding are left out, so the spread isn't the whole error. These are single steps on an ideal face, and not rates of growth.", "celsius": [150, 250, 350], "pressures_Pa": {"precursor": 10, "inhibitor": 100, "co-reactant": 100}}, "surfaces": {"Cu(111)": {"is": "bare Cu(111)", "work_function_eV": {"r²SCAN+rVV10": 4.93}}, "SiOCH": {"is": "methylated amorphous SiO₂ (a model of SiOCH), with 2.8 Si–CH₃ and 1.4 OH per nm²", "note": "This is one patch of 1.5 nm² of one glass, whose sites differ from each other and from other patches'. It has strained small rings, and hollows about 5 Å deep. Its methyls are all on top, where a real low-k film also has them inside, and often pores.", "slab's_band_edges_from_the_vacuum_eV": {"r²SCAN+rVV10": {"highest_filled": -7.73, "lowest_empty": -1.43}, "HSE06-D3(BJ)": {"highest_filled": -8.57, "lowest_empty": -1.24}}}}, "precursor_on_the_clean_surfaces": {"Cu(111)": {"cell": "0.88 nm², 64 atoms before the gas, 4×4 k-points and 510 eV", "doubts": ["Some of these results are doubtful; see the notes after them."], "whole_molecule": {"held_by": "3 bonds between its Al and the face's Cu and 1 bond between its C and the face's Cu", "shortest_distances_Å": {"its Al to the face's Cu": 2.53, "its C to the face's Cu": 2.18}, "its_most_stretched_bond": "Al–C, by 11%", "binding_energy_eV": {"r²SCAN+rVV10": -1.45, "rev-vdW-DF2": -1.02, "optB88-vdW": -1.1, "spread": "0.43 eV (30%)"}, "vibrations": "calculated", "desorption": {"log10_prefactor_per_second_at_250_C": 18.4, "log10_rate_constant_per_second": {"r²SCAN+rVV10": [1.6, 4.8, 7.0], "rev-vdW-DF2": [6.7, 9.0, 10.5], "optB88-vdW": [5.8, 8.2, 9.8], "spread": [5.1, 4.2, 3.5]}}}, "fastest_reaction_by_r²SCAN+rVV10_at_250_C": {"equation": "AlEt₃ → C₆H₁₄Al* + H*, by C–H scission", "doubts": ["Some of these results are doubtful; see the notes after them."], "sort": "scission of one of its C–H bonds", "lengths_at_its_top_Å": {"C–H, parting": 2.58}, "bader_charge_of_the_gas's_atoms_at_its_end_e": -0.46, "reaction_energy_eV": {"r²SCAN+rVV10": -1.15, "rev-vdW-DF2": -0.59, "optB88-vdW": -0.58, "spread": "0.57 eV (50%)"}, "vibrations": "calculated", "log10_prefactor_per_second_at_250_C": 13.3, "notes_on_the_results": {"doubts": ["By r²SCAN+rVV10 at 250 °C its H could return within a second, so its rate holds only if that H is carried off.", "On its path the molecule comes near its periodic image, so the values include that contact.", "Its reaction energy is that of a lower form of the product, to which no way was calculated."]}}, "other_reactions": [{"equation": "AlEt₃ → AlEt₂* + Et*", "doubts": ["Some of these results are doubtful; see the notes after them."], "r²SCAN+rVV10": {"reaction_energy_eV": -1.42}, "notes_on_the_results": {"doubts": ["At 250 °C its product mostly falls back.", "On its path the molecule comes near its periodic image, so the values include that contact."]}}], "notes_on_the_results": {"doubts": ["The bound molecule comes within 2.8 Å of its periodic image, so its energy includes that contact."]}}, "SiOCH": {"cell": "1.45 nm², 109 atoms before the gas, 1×1 k-points and 540 eV", "whole_molecule": {"held_by": "1 bond between its Al and the face's O", "shortest_distances_Å": {"its Al to the face's O": 2.02}, "bader_charge_of_the_bound_molecule_e": 0.03, "binding_energy_eV": {"r²SCAN+rVV10": -1.1, "rev-vdW-DF2": -0.96, "optB88-vdW": -1.21, "HSE06-D3(BJ)": -1.16, "ωB97M-V": -1.13, "spread": "0.25 eV (23%)"}, "vibrations": "calculated", "desorption": {"log10_prefactor_per_second_at_250_C": 19.2, "log10_rate_constant_per_second": {"r²SCAN+rVV10": [7.3, 9.6, 11.1], "rev-vdW-DF2": [9.0, 11.0, 12.3], "optB88-vdW": [6.1, 8.6, 10.3], "HSE06-D3(BJ)": [6.6, 9.1, 10.7], "ωB97M-V": [7.0, 9.4, 10.9], "spread": [2.9, 2.4, 2.0]}}}, "fastest_reaction_by_r²SCAN+rVV10_at_250_C": {"equation": "O–H* + AlEt₃ → O–AlEt₂* + C₂H₆", "sort": "exchange of its Et with the face's O–H", "lengths_at_its_top_Å": {"O–H, parting": 1.1, "Al–C, parting": 2.08, "H–C, forming": 1.6, "Al–O, forming": 1.94}, "reaction_energy_with_the_by_product_in_the_gas_eV": {"r²SCAN+rVV10": -2.14, "rev-vdW-DF2": -2.04, "optB88-vdW": -2.21, "HSE06-D3(BJ)": -2.14, "ωB97M-V": -2.15, "spread": "0.17 eV (8%)"}, "the_same_with_the_product_settled_to_a_lower_form_which_the_rates_do_not_use_eV": {"r²SCAN+rVV10": -2.35, "rev-vdW-DF2": -2.25, "optB88-vdW": -2.47, "HSE06-D3(BJ)": -2.38, "ωB97M-V": -2.37, "spread": "0.22 eV (9%)"}, "desorption_barrier_of_the_by_product_eV": {"r²SCAN+rVV10": 0.47, "rev-vdW-DF2": 0.4, "optB88-vdW": 0.54, "HSE06-D3(BJ)": 0.48, "ωB97M-V": 0.49, "spread": "0.14 eV (30%)"}, "vibrations": "calculated", "log10_prefactor_per_second_at_250_C": 13.2}}}, "inhibitor_on_the_clean_surfaces": {"Cu(111)": {"cell": "0.88 nm², 64 atoms before the gas, 4×4 k-points and 510 eV", "whole_molecule": {"held_by": "1 bond between its N and the face's Cu", "shortest_distances_Å": {"its N to the face's Cu": 2.21}, "bader_charge_of_the_bound_molecule_e": 0.06, "binding_energy_eV": {"r²SCAN+rVV10": -1.18, "rev-vdW-DF2": -0.86, "optB88-vdW": -0.96, "spread": "0.32 eV (27%)"}, "vibrations": "calculated", "desorption": {"log10_prefactor_per_second_at_250_C": 17.2, "log10_rate_constant_per_second": {"r²SCAN+rVV10": [4.3, 6.8, 8.4], "rev-vdW-DF2": [8.1, 9.8, 11.0], "optB88-vdW": [6.9, 8.9, 10.2], "spread": [3.8, 3.0, 2.6]}}}, "fastest_reaction_by_r²SCAN+rVV10_at_250_C": {"equation": "aniline → NHPh* + H*, by N–H scission", "doubts": ["Some of these results are doubtful; see the notes after them."], "sort": "scission of its N–H bond", "lengths_at_its_top_Å": {"N–H, parting": 1.62}, "bader_charge_of_the_gas's_atoms_at_its_end_e": -0.78, "vibrations": "calculated", "log10_prefactor_per_second_at_250_C": 12.5, "notes_on_the_results": {"doubts": ["By r²SCAN+rVV10 at 250 °C its H could return within a second, so its rate holds only if that H is carried off.", "Its reaction energy is that of a lower form of the product, to which no way was calculated."]}}, "other_reactions": [{"equation": "aniline → C₆H₆N* + H*, by C–H scission"}]}, "SiOCH": {"cell": "1.45 nm², 109 atoms before the gas, 1×1 k-points and 540 eV", "whole_molecule": {"held_by": "1 hydrogen bond between its N and the face's H and 1 hydrogen bond between its H and the face's O", "shortest_distances_Å": {"its N to the face's H": 1.87, "its H to the face's O": 2.24}, "bader_charge_of_the_bound_molecule_e": 0.06, "binding_energy_eV": {"r²SCAN+rVV10": -0.93, "rev-vdW-DF2": -0.91, "optB88-vdW": -1.13, "HSE06-D3(BJ)": -1.05, "ωB97M-V": -0.98, "spread": "0.22 eV (24%)"}, "vibrations": "calculated", "desorption": {"log10_prefactor_per_second_at_250_C": 17.6, "log10_rate_constant_per_second": {"r²SCAN+rVV10": [7.8, 9.7, 10.9], "rev-vdW-DF2": [8.1, 9.9, 11.1], "optB88-vdW": [5.4, 7.8, 9.3], "HSE06-D3(BJ)": [6.3, 8.5, 9.9], "ωB97M-V": [7.2, 9.2, 10.5], "spread": [2.7, 2.1, 1.8]}}}, "fastest_reaction_by_r²SCAN+rVV10_at_250_C": {"equation": "aniline → NHPh* + H*, by N–H scission, opening one of the face's Si–O bonds", "doubts": ["Some of these results are doubtful; see the notes after them."], "sort": "scission of its N–H bond", "lengths_at_its_top_Å": {"N–H, parting": 1.48, "O–Si, parting": 1.95, "H–O, forming": 1.08, "N–Si, forming": 1.84}, "bader_charge_of_the_gas's_atoms_at_its_end_e": -0.11, "vibrations": "calculated", "log10_prefactor_per_second_at_250_C": 12.2, "notes_on_the_results": {"doubts": ["By r²SCAN+rVV10 at 250 °C its product mostly falls back, so its rate rests on the assumed further step, and would be higher if that is quicker."]}}, "other_reactions": [{"equation": "OH* + aniline → NHPh* + H₂O", "r²SCAN+rVV10": {"reaction_energy_with_the_by_product_in_the_gas_eV": 0.24}}]}}, "inhibitor_layers": {"Cu(111)": {"form": "a layer of C₆H₆N from aniline, held by N–Cu bonds (aniline → C₆H₆N* + ½ H₂)", "height_Å": 6.4, "bonds_to_the_face": {"N–Cu": {"for_each_molecule": 2.0, "mean_Å": 2.04}}, "share_of_the_face_hidden_from_above": 1.0, "widest_opening_from_above_Å": 0.1, "widest_opening_with_one_missing_Å": 1.8, "energy_of_adding_the_first_eV": {"r²SCAN+rVV10": -0.46, "rev-vdW-DF2": -0.1, "optB88-vdW": -0.18, "spread": "0.36 eV (78%)"}, "loss_by_H₂O": {"equation": "C₆H₆N* + H₂O → aniline + OH*", "doubts": ["Some of these results are doubtful; see the notes after them."], "reaction_energy_with_the_by_product_in_the_gas_eV": {"r²SCAN+rVV10": 0.24, "rev-vdW-DF2": 0.18, "optB88-vdW": 0.34, "spread": "0.16 eV (67%)"}, "the_same_with_the_product_settled_to_a_lower_form_which_the_rates_do_not_use_eV": {"r²SCAN+rVV10": 0.1, "rev-vdW-DF2": 0.03, "optB88-vdW": 0.17, "spread": "0.14 eV (140%)"}, "vibrations": "calculated", "log10_rate_per_molecule_per_second": {"r²SCAN+rVV10": [0.7, 0.9, 1.0], "rev-vdW-DF2": [-0.9, -0.4, 0.0], "optB88-vdW": [-0.5, 0.0, 0.3], "spread": [1.6, 1.3, 1.0]}, "notes_on_the_results": {"doubts": ["The layer is crowded, in that its weakest molecule gains 0.6 eV less than a lone one in r²SCAN+rVV10. Any one molecule's loss can relieve that, so a fast loss may only thin the layer."]}}, "notes_on_the_results": {"doubts": ["At 200 °C, with the inhibitor at 100 Pa and what it gives off at 0.1 Pa, this layer's free energy is about 1.2 eV a cell above that of the clean face, by r²SCAN+rVV10 and a lone molecule's thermal terms. So it would fill only with more of the inhibitor, or less of that gas."]}}, "SiOCH": {"form": "a layer of C₆H₆N and H from aniline, held by N–Si bonds, in which each molecule has opened one of the face's own bonds (aniline → C₆H₆N* + H*)", "doubts": ["Some of these results are doubtful; see the notes after them."], "height_Å": 5.3, "bonds_to_the_face": {"N–Si": {"for_each_molecule": 1.0, "mean_Å": 1.73}}, "hydrogen_bonds": {"the face's O–H to its N": {"for_each_molecule": 0.2, "mean_Å": 1.81}}, "share_of_the_face_hidden_from_above": 0.88, "widest_opening_from_above_Å": 2.2, "widest_opening_with_one_missing_Å": 3.1, "face's_protons_left_in_the_cell": {"O–H": 8}, "energy_of_adding_the_first_eV": {"r²SCAN+rVV10": -0.95, "rev-vdW-DF2": -0.88, "optB88-vdW": -1.04, "HSE06-D3(BJ)": -1.04, "ωB97M-V": -0.98, "spread": "0.16 eV (17%)"}, "notes_on_the_results": {"doubts": ["By r²SCAN+rVV10 this form wouldn't be taken up in 100 s at 100 Pa and then stay for a second, between 100 and 300 °C, so the layer may not form.", "Its first molecule's energy is -0.95 eV in r²SCAN+rVV10, where the separate calculation of its reactions on the clean face gave -0.54, at another site or in another pose or cell.", "The layer with a hole lies 0.5 eV above the best packing of as many molecules, and one of its face's atoms is 3.3 Å from its place on the clean face. So the hole may be more reactive than a site that was never filled."]}}}, "precursor_on_a_full_layer": {"Cu(111)": {"note": "These take the layer as given, though r²SCAN+rVV10 doesn't show it to stay at 350 °C.", "whole_molecule": {"held_by": "no bond or hydrogen bond, going by distances", "shortest_distances_Å": {"its Al to an inhibitor's H": 2.56}, "height_of_its_Al_above_the_undisturbed_layer's_highest_heavy_atom_Å": 3.1, "bader_charge_of_the_bound_molecule_e": 0.0, "binding_energy_eV": {"r²SCAN+rVV10": -0.54, "rev-vdW-DF2": -0.49, "optB88-vdW": -0.71, "spread": "0.22 eV (41%)"}, "vibrations": "estimated", "desorption": {"log10_rate_constant_per_second": {"r²SCAN+rVV10": [12.4, "at once", "at once"], "rev-vdW-DF2": ["at once", "at once", "at once"], "optB88-vdW": [10.4, 11.8, 12.7]}}}}, "SiOCH": "It wasn't calculated, since this layer isn't shown to stay at any of these temperatures, by any of the methods."}, "precursor_on_a_layer_with_one_molecule_missing": {"Cu(111)": {"note": "These take the layer as given, though r²SCAN+rVV10 doesn't show it to stay at 350 °C.", "whole_molecule": {"held_by": "no bond or hydrogen bond, going by distances", "shortest_distances_Å": {"its Al to an inhibitor's C": 2.58}, "height_of_its_Al_above_the_undisturbed_layer's_highest_heavy_atom_Å": 1.9, "bader_charge_of_the_bound_molecule_e": -0.01, "binding_energy_eV": {"r²SCAN+rVV10": -0.72, "rev-vdW-DF2": -0.63, "optB88-vdW": -0.89, "spread": "0.26 eV (36%)"}, "vibrations": "estimated", "desorption": {"log10_prefactor_per_second_at_250_C": 17.5, "log10_rate_constant_per_second": {"r²SCAN+rVV10": [10.2, 11.6, 12.6], "rev-vdW-DF2": [11.3, 12.5, "at once"], "optB88-vdW": [8.2, 10.0, 11.2], "spread": [3.1, 2.5, null]}}}, "fastest_reaction_by_r²SCAN+rVV10_at_250_C": {"equation": "AlEt₃ → C₆H₁₄Al* + H*, by C–H scission", "doubts": ["Some of these results are doubtful; see the notes after them."], "sort": "scission of one of its C–H bonds", "lengths_at_its_top_Å": {"C–H, parting": 2.39}, "reaction_energy_eV": {"r²SCAN+rVV10": 0.12, "rev-vdW-DF2": 0.48, "optB88-vdW": 0.27, "spread": "0.36 eV (300%)"}, "vibrations": "estimated", "log10_prefactor_per_second_at_250_C": 10.1, "notes_on_the_results": {"doubts": ["By r²SCAN+rVV10 at 250 °C its H could return within a second, so its rate holds only if that H is carried off."]}}}, "SiOCH": "It wasn't calculated, since this layer isn't shown to stay at any of these temperatures, by any of the methods."}, "comparison": {"about": "These are calculated steps on ideal slabs, and no forecast of whether or where a film grows, even where the methods agree. A rule that we built on such steps called 22 of 50 published cases of selective deposition rightly (44%), where always saying “no selectivity” gets 25. What follows comes from the same states as the rates above. The precursor's uptake is how often an empty site gains it for at least a second. Where the bound molecule stays that long, every collision is assumed to count, less any that a calculated saddle before that state turns back. Otherwise it's the collisions times the chance of its likeliest reaction that leaves its central atom there. It has a range where a product can fall back or carry that atom off, or where the whole molecule, if it ignored its neighbours, would fill most sites but leaves within a second, as the further step that uses that state up takes a second or no time. Where r²SCAN+rVV10 has a by-product leave within that second, its calculated exit is the further step, and gives no range. By our own criterion the inhibitor stays where a lone molecule takes the layer's form within 100 s at 100 Pa, and then can't return to the gas within a second. A form that loses an H to a metal, or an acidic one to a bare metallic nitride's N or a metal's adsorbed O (whose hop to the metal is assumed), stays instead unless it's over 0.2 eV uphill in free energy, with that H adsorbed or gone as H₂ at 0.1 Pa, and always where we lack the H's energy. The layer is then taken to be complete, unless heat removes one of its molecules, or takes one over the top of a scission on a metal (other than a β hydrogen's), within a second, which may only thin it, and the precursor then has no rate. Nor has it where a form that wouldn't last crosses such a top, or loses one of two fragments other than H, sooner than it returns to the gas. Otherwise, where no form stays the surface is taken to be clean, though a few molecules may still break there, and where only another form does, whose layer wasn't calculated, the precursor has no rate. A layer is full by our own cut-off on what a further molecule gains, and a missing molecule's site is as it was before the inhibitor came. Further bonds, cross-links and reactions of a molecule's leftover ligands are left out, and only a few sorts of loss were searched. A form that has given off a by-product is assumed not to return, though on a hydroxylated oxide it might, by taking a neighbouring OH's proton.", "the_inhibitor's_fate": {"Cu(111)": {"note": "These leave out its decomposition, which has no calculated rate.", "r²SCAN+rVV10": ["stays but may not fill its layer", "stays only if its by-product can't return", "doesn't stay"], "rev-vdW-DF2": ["doesn't stay", "doesn't stay", "doesn't stay"], "optB88-vdW": ["doesn't stay", "doesn't stay", "doesn't stay"]}, "SiOCH": {"r²SCAN+rVV10": ["doesn't stay by the paths that were found", "doesn't stay by the paths that were found", "doesn't stay"], "rev-vdW-DF2": ["doesn't stay by the paths that were found", "doesn't stay by the paths that were found", "doesn't stay"], "optB88-vdW": ["doesn't stay by the paths that were found", "doesn't stay by the paths that were found", "doesn't stay"], "HSE06-D3(BJ)": ["doesn't stay by the paths that were found", "doesn't stay by the paths that were found", "doesn't stay"], "ωB97M-V": ["doesn't stay by the paths that were found", "doesn't stay by the paths that were found", "doesn't stay"]}}, "log10_of_the_precursor's_uptake_on_Cu(111)_over_that_on_SiOCH": {"without the inhibitor": {"r²SCAN+rVV10": [0.0, -0.1, -0.3], "rev-vdW-DF2": ["-2.9 to 0.0", "-3.2 to 0.2", "-2.9 to 0.7"], "optB88-vdW": ["-1.9 to 0.0", "-2.5 to 0.0", "-2.9 to 0.0"], "spread": [2.9, 3.1, 2.6]}}, "at_250_C": {"the inhibitor": "By r²SCAN+rVV10, on Cu(111) the inhibitor stays only if its by-product can't return, and on SiOCH it doesn't stay by the paths that were found. On Cu(111) the layer's form lasts only if the H that it loses is carried off. On Cu(111) H₂O removes a better-held molecule of the layer in about 10^-1 s (C₆H₆N* + H₂O → aniline + OH*, +0.2 eV), which may only thin it, as it's crowded. What that leaves can differ from the calculated gap. On Cu(111) the full layer's free energy is about 1.7 eV a cell above that of the clean face, with its by-product at 0.1 Pa, so it may not fill. On Cu(111) no rate is given for the layer's loss by heat. By rev-vdW-DF2 and optB88-vdW, on Cu(111) it doesn't stay.", "without the inhibitor": "By r²SCAN+rVV10, on Cu(111) the precursor is taken up by reacting (AlEt₃ → C₆H₁₄Al* + H*, by C–H scission), at about 10^4 s⁻¹. On Cu(111) that holds only if the H that it loses doesn't return. On SiOCH the precursor is taken up by reacting (O–H* + AlEt₃ → O–AlEt₂* + C₂H₆), at about 10^4 s⁻¹. Its calculated uptake is within tenfold on the two by r²SCAN+rVV10, but left undecided between the two by rev-vdW-DF2 and optB88-vdW. It's over 1 s⁻¹ on both by all 3 methods."}}, "run_times": {"about": "Measured hours of all the calculations that this pair draws on, most of which other records share. A card is a GPU.", "programs": ["dft", "dft", "PET-MAD-S 1.6.0", "simple-dftd3 1.7"], "r²SCAN+rVV10": {"core_hours": 1273.09}, "rev-vdW-DF2": {"core_hours": 186.2}, "optB88-vdW": {"core_hours": 195.51}, "HSE06-D3(BJ)": {"core_hours": 7.99, "card_hours": 0.07}, "ωB97M-V": {"core_hours": 26.0, "card_hours": 0.15}, "searches, and other runs": {"core_hours": 616.58, "card_hours": 0.2}}}